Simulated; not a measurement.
{"formula": "BaAuSn4", "space_group": "Cmcm", "property": "orbital make-up of the electronic states", "method": {"name": "r²SCAN, with Löwdin's projections of the states", "program": "our DFT code", "known_error": "In our tests on 61 crystals, our DFT code and VASP agreed within 0.05 eV on a centre and 1 point on a share nine times in ten, but another choice of orbitals often changes a share by 10 to 60% of itself, and typically moves a centre by 0.1 eV, or by 0.3 for an early metal's d and 0.7 for a metal's p."}, "notes": ["Our DFT code projects the states on free atoms' orbitals, made orthogonal by Löwdin's method, and our own script averages over energy, so counts and shares are approximate.", "A shell's centre is the mean energy of the middle 80% of its filled states, over all its element's atoms, and its marks are the means around their 10% and 90% points. Its count includes its share of the bonds, so a formally empty shell has one too.", "Energies are from the Fermi level, and states are counted down to −12 eV, or −17 for Ba 5p, Sn 5s and Sn 5p. A shell may have gaps between its marks, so its centre is a mean and needn't be a level. Weight in a distant band can pull a mark far out, and the centre too.", "Densities of states are of both spins, and are converged to about 5%, except beside narrow peaks and in dips. Those at the Fermi level are averaged over about 0.1 eV, so beside a steep edge they take in its tail.", "The rest of the states lies in shells that aren't named, such as most elements' outer s, or in no orbital, as between the atoms. Most metals' empty p shells aren't projected on, so their neighbours' counts and shares take in part of that weight.", "The empty d shell of Ba is projected on for the shares, and not for the counts.", "The d shell of Ba is wide enough to take in part of the neighbours' states, so its weight at the Fermi level can be too high.", "These states are calculated without spin–orbit coupling, which would split Au 5d, Ba 5p and Sn 5p.", "The remaining notes are on the crystal's structure and ground state.", "r²SCAN puts grey tin, the reference for Sn, about 0.1 eV per atom too far below white tin, the metal (against the real difference in Mehl et al., arXiv:2010.07168). So a metal's formation energy can be about 0.1 eV too high for each Sn atom, as our fit to measured intermetallics also finds, with a wide scatter. That changes its energy above the hull only where elemental Sn is a competing phase."], "caution": "The crystal's structure or ground state is in some doubt; see the notes after the results.", "values": {"filled_shells": {"Ba 5p": {"electrons_per_atom": 6.0, "centre_eV": -13.77, "lower_mark_eV": -13.9, "upper_mark_eV": -13.2}, "Au 5d": {"electrons_per_atom": 9.6, "centre_eV": -5.18, "lower_mark_eV": -6.4, "upper_mark_eV": -3.8}, "Sn 5s": {"electrons_per_atom": 1.7, "centre_eV": -6.85, "lower_mark_eV": -9.4, "upper_mark_eV": -2.4}, "Sn 5p": {"electrons_per_atom": 2.7, "centre_eV": -2.61, "lower_mark_eV": -7.3, "upper_mark_eV": -0.4}}, "states_at_the_fermi_level_per_eV_per_atom": 0.47, "mean_states_per_eV_per_atom_in_ranges_from_the_fermi_level": {"−1.5 to 0 eV": 0.55, "−0.3 to 0 eV": 0.58, "0 to 0.3 eV": 0.37, "0 to 1.5 eV": 0.36}, "shares_at_the_fermi_level_percent": {"Sn 5p": 70, "Ba 5d": 12, "Sn 5s": 10, "Au 5d": 3, "the rest": 5}, "states_at_the_fermi_level_per_eV_per_atom_of_its_element": {"Ba 5d": 0.33, "Au 5d": 0.094, "Sn 5s": 0.069, "Sn 5p": 0.5}}, "structure": {"cell": {"a": 4.569, "b": 21.995, "c": 6.904}, "sites": [["Ba", "4c", 0, 0.392, 0.25], ["Au", "4c", 0, 0.6918, 0.25], ["Sn", "4a", 0, 0, 0], ["Sn", "4c", 0, 0.564, 0.25], ["Sn", "8f", 0, 0.1983, 0.0123]], "relaxed_in": "r²SCAN", "starting_structure": "a calculated one from the Alexandria database"}, "ground_state": {"method": "r²SCAN", "program": "our DFT code", "energy_above_hull_meV_per_atom": 128, "magnetic_order": "none"}, "notes_on_the_results": {"notes": ["Within 1.5 eV of the Fermi level the density of states, per eV and atom and averaged over about 0.1 eV, is highest (0.66) at −1.40 eV. It stays above half of that from −2.73 to +0.23 eV, which reaches beyond those 1.5 eV. Within 1.5 eV of the Fermi level it is lowest (0.29) at +0.40 eV.", "The remaining notes are on the crystal's structure and ground state.", "The crystal's relaxation moved far from the starting structure."]}, "run_times": {"this_property": ["Our DFT code, r²SCAN single point with density of states, 2 runs (12 atoms, 320 k-points, 2,250-point k-mesh for the density of states): 61 s to 2.5 min each on 16 vCPUs.", "Of these, the runs added for the analysis of the shells (methods run: r²SCAN) used 40 vCPU-minutes.", "Of these, the runs added for the analysis of the Fermi level (methods run: r²SCAN) used 16 vCPU-minutes.", "A calculation may also rest on runs that weren't added for it."]}}